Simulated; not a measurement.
{"property": "formation energy and charge levels of a defect in a 2D semiconductor or insulator", "host": "monolayer h-BN (honeycomb)", "formula": "BN", "defect": "Na on a site of B beside O on a site of N", "symbol": "Na_B–O_N", "series": ["Atoms on a site of B, beside O on a site of N, in monolayer h-BN, with what is put in changing", "Monolayers with Na on the site of a cation beside O on the site of an anion, with the host changing"], "method": "Plane-wave PAW DFT in our DFT code, on a free-standing monolayer that repeats only in its plane, with no symmetry and no vibrations. r²SCAN+rVV10 made 65 rough relaxations in a cell of 50 sites at one k-point, from different sites, remade bonds, random moves and net spins, and from the lowest neutral shapes among 120 relaxations in a learned potential. The search had no starts from the learned potential PET-MAD. In 3,051 other cases its starts gave a neutral form over 0.1 eV (4% of a typical gap) below the other first starts' in 1.0%, and such a form of another defect in 2.4%. That test covered only neutral states. r²SCAN+rVV10 relaxed the lowest few at each charge in the main cell of 162 sites at Γ, and HSE06, which has no dispersion here, relaxed the lowest few of those, and each charge's shape at the next. r²SCAN+rVV10 also tried HSE06's lowest. rev-vdW-DF2 relaxed only r²SCAN+rVV10's lowest, or failing that HSE06's. Each of these three functionals has its own lattice, which is held. Forces were brought under 0.025 eV/Å. The charges from −2 to +2 were tried. The screened hybrid is a single point on HSE06's structure. It is r²SCAN with a share of exact exchange that follows the sheet's calculated screening, from 18% at short range to 100% at long range. Spin–orbit coupling is only in the values that name it, which are single points with any moment along the normal. Each listed charge's lowest state in the main cell was tested by our DFT code's search for lower electronic states. A charged cell is corrected to a lone defect by our own form of the dielectric-slab correction (after Komsa and others, Phys. Rev. X 4, 031044), with r²SCAN+rVV10's static polarisabilities and the far atoms' potentials.", "lab_check_and_known_error": "This kind missed its lab check for levels, sites and ionisation energies, and passed it for the type of doping. The levels were measured by tunnelling in Mo and W dichalcogenides on substrates, while these sheets are free, and are themselves uncertain by 0.1 to 0.35 eV. With spin–orbit shifts added, HSE06's one-electron levels missed 21 measured depths by 0.30 eV on average (14% of the gap, against a mark of 10%), mostly by being shallower, and ordered 87% of clearly different pairs rightly. Its charge transition levels missed 12 by 0.29 eV (15%), the screened hybrid's by 0.27 (14%), and both ordered only 55% rightly. HSE06 had the measured type of doping in 24 of 26 cases, and the site, shape or spin in 10 of 14, some of them measured on thicker crystals, and two hosts' ionisation energies missed by 3% on average. Before doubtful measurements were set aside those were 25 of 29, 10 of 15 and, for three hosts, 6%. No formation energy was checked against a measurement. In r²SCAN+rVV10, and mostly in Mo and W dichalcogenides, a cell about twice as large moved formation energies and levels by 0.02 eV on average (under 1% of the mean energy or gap), though a shallow carrier's can move by 0.2. In that functional VASP repeated 49 formation energies to 0.02 eV on average (0.7% of their mean size), and 99 levels to under 0.01 eV (0.3% of the gap). In 59 cases from across this kind, a search with three times the starts found an HSE06 state that was over 0.1 eV lower (4% of a typical gap) at 10 of 195 charges, by up to 0.85 eV, though at none in a Mo or W dichalcogenide.", "definitions": "A defect counts as named while its guests stay near their sites and no other atom leaves its own by most of a bond. Other defects of the same atoms, such as swaps, weren't searched in full. Charge transition levels are thermodynamic, between the lowest shapes and spins found at each charge, and include the weakly screened energy of charging a sheet in vacuum. Of the band gaps, only the screened hybrid's and G₀W₀'s have that energy too, so a level just beyond another method's edge (a negative depth) can be inside a free sheet's gap. The screened hybrid's depths can be a few tenths of an eV too large, as its gap is mostly wider than G₀W₀'s and lacks spin–orbit coupling. A substrate or a dielectric would narrow the gap, and make donors and acceptors shallower. A carrier spreads over the cell if its mean weight on the outer half of the atoms is over 60% of that on all. A charge that is only such a carrier isn't counted, and a method that doesn't hold a charge has no value for its levels. A defect that is positive at mid-gap acts as a donor, and one that is negative as an acceptor, while a neutral one may still be a deep trap. There two charges are given where a level lies within 0.1 eV, and a neutral defect's spread carrier counts as given up. The screening length is 2π times the in-plane polarisability. One-electron levels are Kohn–Sham eigenvalues above that method's valence band, aligned by the far atoms with no charge correction. They're among the ten bands on either side of the last filled one, less those that spread over the cell. Without spin or spin–orbit coupling each holds two electrons. HSE06's solid reservoirs have r²SCAN+rVV10's cells, which are scaled to its own minimum unless they hold layers, chains or molecules. In a limit that is rich in one of the host's elements, the monolayer sets the other's, and no further compound is considered. A method in which the monolayer is unstable against its elements has no such limits. Heights count from the bent sheet, and nearest atoms are in Å from the defect's middle, with z along the normal. Moments are Hirshfeld's. A small v is a vacancy.", "notes": ["The bottom of this sheet's conduction band is a weakly bound state near the vacuum level, so depths from it are less sure.", "Na_B–O_N(+1) has opposed moments in HSE06, which favours them, so it may be a broken-symmetry stand-in for the true spin state. Its largest moment is 0.7 μB there, and 0.7 in r²SCAN+rVV10.", "Na_B–O_N(+1) bends or strains the whole cell, so its energy depends on the cell's size.", "Na_B–O_N(-1) bends or strains the whole cell, so its energy depends on the cell's size.", "At the charge +2, r²SCAN+rVV10 didn't hold a further hole at the defect.", "At the charge -2, HSE06 didn't hold a further electron at the defect."], "host_values": {"lattice_constants_Å": {"HSE06": [2.495], "r²SCAN+rVV10": [2.499], "rev-vdW-DF2": [2.509]}, "bonds_in_HSE06_Å": {"B–N": [1.44]}, "band_gap_eV": {"HSE06": 5.67, "screened hybrid": 7.72, "r²SCAN+rVV10": 5.21, "rev-vdW-DF2": 4.36, "r²SCAN+rVV10 with spin–orbit coupling": 5.21, "G₀W₀ from r²SCAN, on HSE06's structure": 7.34}, "valence_band_from_the_vacuum_eV": {"HSE06": -6.57, "screened hybrid": -7.85, "r²SCAN+rVV10": -6.04, "rev-vdW-DF2": -5.97, "r²SCAN+rVV10 with spin–orbit coupling": -6.04}, "static_screening_length_in_r²SCAN+rVV10_Å": 8.6, "formation_energy_eV_per_formula_unit": {"HSE06": -2.67, "r²SCAN+rVV10": -2.69, "rev-vdW-DF2": -2.55}}, "formation_energy_when_neutral_eV": {"caution": "Some of these results are doubtful; see the notes after them.", "from bcc Na, O₂ gas, α-B and N₂ gas": {"HSE06": 3.29, "r²SCAN+rVV10": 2.81, "rev-vdW-DF2": 2.71}, "on the two limits": "They are lower bounds, since a guest's own compounds with the host's elements may form first, which can raise them by several eV.", "B-rich, with Na from bcc Na and O from O₂ gas": {"HSE06": 0.62, "r²SCAN+rVV10": 0.12, "rev-vdW-DF2": 0.16}, "N-rich, with Na from bcc Na and O from O₂ gas": {"HSE06": 0.62, "r²SCAN+rVV10": 0.12, "rev-vdW-DF2": 0.16}, "notes_on_the_results": {"caution": ["The defect bends or strains the whole cell, so its energies depend on the cell's size, and a substrate would change them."]}}, "energy_to_part_it_into_its_two_neutral_defects_eV": {"HSE06": 5.86, "r²SCAN+rVV10": 5.6, "rev-vdW-DF2": 5.58}, "charge_with_the_Fermi_level_at_mid_gap": {"HSE06": "0", "screened hybrid": "0", "r²SCAN+rVV10": "0", "rev-vdW-DF2": "0"}, "charges_stable_within_the_gap": {"HSE06": [1, 0, -1], "screened hybrid": [1, 0, -1]}, "charge_transition_levels": [{"transition": "(+1/0)", "from_the_vacuum_eV": {"HSE06": -6.15, "screened hybrid": -6.1, "r²SCAN+rVV10": -6.14, "rev-vdW-DF2": -6.39, "r²SCAN+rVV10 with spin–orbit coupling": -6.14}, "above_the_valence_band_eV": {"HSE06": 0.42, "screened hybrid": 1.74, "r²SCAN+rVV10": -0.1, "rev-vdW-DF2": -0.42, "r²SCAN+rVV10 with spin–orbit coupling": -0.1}, "below_the_conduction_band_eV": {"HSE06": 5.25, "screened hybrid": 5.98, "r²SCAN+rVV10": 5.31, "rev-vdW-DF2": 4.78, "r²SCAN+rVV10 with spin–orbit coupling": 5.31}}, {"transition": "(0/-1)", "from_the_vacuum_eV": {"HSE06": -3.21, "screened hybrid": -3.24, "r²SCAN+rVV10": -3.05, "rev-vdW-DF2": -3.26, "r²SCAN+rVV10 with spin–orbit coupling": -3.05}, "above_the_valence_band_eV": {"HSE06": 3.36, "screened hybrid": 4.61, "r²SCAN+rVV10": 2.99, "rev-vdW-DF2": 2.71, "r²SCAN+rVV10 with spin–orbit coupling": 2.99}, "below_the_conduction_band_eV": {"HSE06": 2.31, "screened hybrid": 3.11, "r²SCAN+rVV10": 2.22, "rev-vdW-DF2": 1.65, "r²SCAN+rVV10 with spin–orbit coupling": 2.22}}], "agreement_of_the_methods": "HSE06, r²SCAN+rVV10 and rev-vdW-DF2 agree on the sign of the formation energy from the elements, and span 0.58 eV, or 18% of the largest. HSE06, screened hybrid, r²SCAN+rVV10 and rev-vdW-DF2 agree on its charge at mid-gap. From the vacuum, the 4 functionals' (+1/0) levels span 0.29 eV, or 5% of HSE06's gap. From the vacuum, the 4 functionals' (0/-1) levels span 0.21 eV, or 4% of HSE06's gap.", "states": [{"charge": 1, "method": "HSE06", "net_spin_μB": 0, "structure": "One Na lies 1.94 Å along the normal and 0.11 Å sideways from a site of B, with 2 N at 2.34 Å and 1 O at 2.39 Å. One O lies 0.19 Å along the normal and 0.13 Å sideways from a site of N, with 2 B at 1.40 Å and 1 Na at 2.39 Å. The two sites are 1.44 Å apart. The sheet bends by 0.6 Å across the cell. The Na and the O are 2.39 Å apart.", "largest_moments_μB": ["N 0.68", "N -0.68"], "Bader_charges_e": ["Na +0.91", "O -1.63"], "one_electron_levels_in_the_gap_eV": {"HSE06": ["1.67: up, empty, 82% on N, 15% on B", "4.61: up, empty, 66% on Na, 16% on N, 15% on B", "5.65: up, empty, 73% on B, 22% on N", "1.67: down, empty, 82% on N, 15% on B", "4.61: down, empty, 66% on Na, 16% on N, 15% on B", "5.65: down, empty, 73% on B, 22% on N"], "r²SCAN+rVV10 with spin–orbit coupling": ["0.74 (×2): empty", "4.38 (×2): empty", "4.91 (×2): empty", "5.01 (×2): empty", "5.11 (×2): empty", "5.17 (×2): empty"]}, "charge_correction_eV": 0.98, "nearest_atoms": ["Na 0.00 -0.45 -2.44", "O 0.00 1.01 -0.55", "B 1.23 1.65 -0.36", "B -1.23 1.65 -0.35", "N -1.39 -1.39 -0.80", "N 1.39 -1.39 -0.80", "N -1.24 3.06 -0.20", "N 1.25 3.06 -0.20", "N 2.45 0.89 -0.36", "N -2.45 0.89 -0.35", "B -2.51 -0.55 -0.44", "B 2.51 -0.55 -0.44", "B 1.26 -2.77 -0.41", "B -1.26 -2.77 -0.41", "B 0.00 3.79 -0.16", "N 0.00 -3.45 -0.29"], "next_states_found": [{"higher_by_eV": {"HSE06": 0.08}, "net_spin_μB": 2, "structure": "One Na lies 1.94 Å along the normal and 0.09 Å sideways from a site of B, with 2 N at 2.33 Å and 1 O at 2.41 Å. One O lies 0.16 Å along the normal and 0.11 Å sideways from a site of N, with 2 B at 1.40 Å and 1 Na at 2.41 Å. The two sites are 1.44 Å apart. The sheet bends by 0.5 Å across the cell. The Na and the O are 2.41 Å apart."}]}, {"charge": 0, "method": "HSE06", "net_spin_μB": 1, "structure": "One Na lies 1.83 Å along the normal from a site of B, with 2 N at 2.26 Å and 1 O at 2.29 Å. One O lies 0.32 Å along the normal and 0.20 Å sideways from a site of N, with 2 B at 1.39 Å and 1 Na at 2.29 Å. The two sites are 1.44 Å apart. The sheet bends by 0.5 Å across the cell. The Na and the O are 2.28 Å apart.", "largest_moments_μB": ["N 0.40", "N 0.40"], "Bader_charges_e": ["Na +0.89", "O -1.64"], "one_electron_levels_in_the_gap_eV": {"HSE06": ["0.09: up, filled, 88% on N, 11% on B", "0.22: up, filled, 86% on N, 14% on B", "5.03: up, empty, 64% on Na, 16% on B, 16% on N", "0.66: down, filled, 82% on N, 14% on B", "2.99: down, empty, 83% on N, 15% on B", "5.02: down, empty, 65% on Na, 16% on B, 16% on N"], "r²SCAN+rVV10 with spin–orbit coupling": ["0.11 (×2): filled", "0.41: filled", "0.53: filled", "2.11: empty", "4.71 (×2): empty"]}, "nearest_atoms": ["Na 0.00 -0.55 -2.29", "O 0.00 1.09 -0.70", "B -1.23 1.68 -0.43", "B 1.23 1.68 -0.43", "N -1.29 -1.36 -0.62", "N 1.29 -1.36 -0.62", "N -1.25 3.09 -0.22", "N 1.25 3.09 -0.22", "N 2.45 0.90 -0.42", "N -2.44 0.90 -0.42", "B 2.44 -0.57 -0.43", "B -2.44 -0.57 -0.43", "B 1.24 -2.74 -0.39", "B -1.24 -2.74 -0.39", "B 0.00 3.81 -0.16", "N 0.00 -3.47 -0.33"]}, {"charge": -1, "method": "HSE06", "net_spin_μB": 0, "structure": "One Na lies 1.70 Å along the normal and 0.14 Å sideways from a site of B, with 2 N at 2.16 Å and 1 O at 2.30 Å. One O lies 0.17 Å along the normal and 0.17 Å sideways from a site of N, with 2 B at 1.38 Å and 1 Na at 2.30 Å. The two sites are 1.44 Å apart. The sheet bends by 0.9 Å across the cell. The Na and the O are 2.29 Å apart.", "Bader_charges_e": ["Na +0.87", "O -1.64"], "one_electron_levels_in_the_gap_eV": {"HSE06": ["0.19: filled, 83% on N, 16% on B", "0.28: filled, 83% on N, 16% on B", "0.82: filled, 78% on N, 15% on B, 6% on Na", "0.93: filled, 77% on N, 20% on B", "1.65: filled, 80% on N, 16% on B", "2.38: filled, 81% on N, 16% on B", "5.33: empty, 37% on N, 36% on B, 26% on Na"], "r²SCAN+rVV10 with spin–orbit coupling": ["0.21 (×2): filled", "0.30 (×2): filled", "0.94 (×4): filled", "1.74 (×2): filled", "2.52 (×2): filled"]}, "charge_correction_eV": 0.83, "nearest_atoms": ["Na 0.00 -0.44 -2.48", "O 0.00 1.02 -0.71", "B -1.24 1.60 -0.52", "B 1.24 1.60 -0.52", "N -1.44 -1.38 -1.17", "N 1.44 -1.38 -1.18", "N -1.25 3.04 -0.31", "N 1.25 3.04 -0.31", "N 2.48 0.86 -0.56", "N -2.47 0.86 -0.56", "B -2.50 -0.65 -0.71", "B 2.51 -0.65 -0.71", "B 1.30 -2.72 -0.83", "B -1.29 -2.72 -0.83", "B 0.00 3.75 -0.25", "N 0.00 -3.46 -0.80"]}], "run_times": ["r²SCAN+rVV10 single point in our DFT code (50 atoms): 9 s on 4 vCPUs (AMD EPYC).", "r²SCAN+rVV10 rough relaxations of the search, up to eight in turn, in our DFT code, 16 runs (50 atoms): 22 to 4,880 s each on 4 vCPUs (AMD EPYC 9755).", "relaxations with a learned potential, and not DFT (50 atoms): 7 s on one shared H100.", "r²SCAN+rVV10 single point in our DFT code, 5 runs (162 atoms): 28 to 130 s each on 16 vCPUs (AMD EPYC, AMD EPYC 9755).", "r²SCAN+rVV10 relaxation in our DFT code, 7 runs (162 atoms): 144 to 3,436 s each on 16 vCPUs (AMD EPYC 9755).", "HSE06 single point in our DFT code (162 atoms): 16 s on one H200.", "HSE06 relaxation in our DFT code, 9 runs (162 atoms): 19 to 55 s each on one H100.", "HSE06 search for a lower electronic state in our DFT code, 3 runs (162 atoms): 30 to 47 s each on one H100.", "r²SCAN+rVV10 search for a lower electronic state in our DFT code, 3 runs (162 atoms): 187 to 286 s each on 16 vCPUs (AMD EPYC 9755).", "screened hybrid single point in our DFT code (162 atoms): 33 s on one H200.", "screened hybrid single point with a search for a lower electronic state in our DFT code, 3 runs (162 atoms): 44 to 85 s each on one H100.", "rev-vdW-DF2 single point in our DFT code (162 atoms): 27 s on 16 vCPUs (AMD EPYC).", "rev-vdW-DF2 relaxation with a search for a lower electronic state in our DFT code, 3 runs (162 atoms): 180 to 678 s each on 16 vCPUs (AMD EPYC 9755).", "r²SCAN+rVV10 spin–orbit single point in our DFT code (162 atoms): 14 s on one H200.", "r²SCAN+rVV10 spin–orbit single point with a search for a lower electronic state in our DFT code, 3 runs (162 atoms): 12 to 26 s each on one H100."]}